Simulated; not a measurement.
{"formula": "CsGd(SeO4)2", "space_group": "P-3", "property": "magnetocrystalline anisotropy and orbital moments", "method": {"name": "r²SCAN with spin–orbit coupling, in the projected form, by second variation, and then self-consistently", "program": "dft", "known_error": "On insulators of Gd and Eu in our tests, the results that passed our checks missed the measured anisotropy by up to 0.4 meV for each such atom. r²SCAN has no unique form for spins that can tilt. On 60 random magnets with small cells, in the DFT code but with older PAW data and coarser k-meshes, the spin–orbit part in its multicollinear form, which we trust less, differed from the projected form's by a median of 21%, and had the other sign for 6."}, "notes": ["These values belong to the calculated collinear order, which may well not be the real one, and another order would have others.", "A half-filled f shell has next to no orbital moment, so its own anisotropy is small. In our tests on gadolinium and on compounds of it and of europium, the results that passed our checks missed the measured anisotropy by up to 0.4 meV for each such atom in insulators, in r²SCAN, and by up to 1.8 in metals, in PBEsol.", "The anisotropy is for 0 K, and includes the dipolar energy. We haven't tested the orbital moments against measurements.", "The remaining notes are on the crystal's structure and ground state.", "The gap in r²SCAN is typically 20 to 30% too narrow, by our tests.", "r²SCAN can choose the wrong magnetic order, or give one to a crystal that really has none."], "caution": "Some of these results are doubtful; see the notes after them.", "values": {"anisotropy_constant_MJ_per_m3": -0.054, "anisotropy_energy_meV_per_magnetic_atom": -0.08, "easy_plane_at_right_angles_to": "c", "direction_is_clear_of_the_known_error": false, "spin_magnetisation_T": 0.35, "orbital_moments_μB": {"spins along c": {"Gd": 0.016}, "spins along a": {"Gd": 0.016}}}, "structure": {"cell": {"a": 5.493, "c": 8.968}, "sites": [["Cs", "1a", 0, 0, 0], ["Gd", "1b", 0, 0, 0.5], ["Se", "2d", "1/3", "2/3", 0.279], ["O", "2d", "1/3", "2/3", 0.0988], ["O", "6g", 0.0835, 0.3618, 0.3438]], "relaxed_in": "r²SCAN", "starting_structure": "a guess, made by putting other elements into another crystal's structure, and relaxing or resizing it with learned potentials"}, "ground_state": {"method": "r²SCAN", "program": "dft", "energy_above_hull_meV_per_atom": 0, "magnetic_order": "ferromagnetic", "kind_of_order_is_decided_in_this_method": false}, "notes_on_the_results": {"notes": ["Spin–orbit coupling is added to the collinear state by second variation, and then self-consistently. In r²SCAN the spin moments within atomic spheres are Gd 6.85 μB. Without spin–orbit coupling, and on a rough k-mesh, the gap is about 4.9 eV. With the coupling, the narrowest in the self-consistent runs is 4.82 eV.", "The spins come out lying in the plane at right angles to c. Along c they cost 0.080 meV per magnetic atom more, so K = −0.054 MJ/m³. K is less than semilocal functionals can miss by for half-filled f shells, so which direction is easier isn't settled.", "In meV per magnetic atom, the energy along a less that along c is made of −0.022 from spin–orbit coupling in second variation, +0.002 from making it self-consistent and −0.060 from the dipolar fields between the atoms (without a sample's shape). Half the change in each element's spin–orbit energy is Cs +0.000, Gd +0.006, Se −0.013, O −0.009. That splits what two elements cause together equally between them, and would add up to the first part if second order were exact. Here the shares add up to −0.014, which is far from it, so they are at best a rough guide to which element causes the anisotropy.", "Orbital moments are means over a site's atoms, projected on orthogonalised (Löwdin) atomic orbitals, in second variation, and positive where parallel to the atom's spin.", "The anisotropy field 2|K|/M would be 0.393 T, but no field, magnetic hardness or energy product is given as a value, since K's sign isn't settled.", "The dipolar part is summed over the spin density of the run without spin–orbit coupling. It leaves out each atom's field on itself, taking an atom to be all the points that lie nearest to it. With touching spheres as the atoms, it would be −0.061 meV per magnetic atom, in place of −0.060.", "In its projected form, r²SCAN sees the spin density only along the direction that is being tested, so a tilt of the spins away from that direction has no exchange field.", "The finest k-mesh has 384 points, with a smearing of 0.05 eV. The directions are compared by their free energies at that smearing. The PAW data and the cutoff, of 594 eV, are the defaults of the DFT code.", "The remaining notes are on the crystal's structure and ground state.", "The magnetic order is undecided, since the lowest states are too close to rank with confidence."]}, "run_times": {"this_property": ["r²SCAN single point (12 atoms, 48 k-points, spin-polarised): 11 s on 8 vCPUs (Intel Xeon).", "NumPy and SciPy, dipolar sum over the spin density: 8 s on 8 vCPUs (Intel Xeon).", "r²SCAN single point with force-theorem magnetic anisotropy, continued from the converged state (12 atoms, 48 k-points, 384-point k-mesh for the non-self-consistent bands, spin-polarised): 57 s on 8 vCPUs (Intel Xeon).", "r²SCAN+SOC single point, 2 runs (12 atoms, 384 k-points, non-collinear): 1.8 to 5.0 min each on 8 vCPUs (Intel Xeon).", "Together these used 64 vCPU-minutes."]}}